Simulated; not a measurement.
{"formula": "Rb2C2O4", "space_group": "P2_1/c", "property": "band gap under pressure", "method": {"name": "r²SCAN, from cells of slightly less and more volume with the shape and atoms relaxed, at 0 K", "program": "dft", "known_error": "In our tests of r²SCAN on nine mostly stiff crystals without moments, the gap's dE/d ln V was on average 1.0 eV from the measured one and its dE/dP 7 meV per GPa, though a soft crystal's error per GPa can be many times that."}, "notes": ["The remaining notes are on the crystal's structure and ground state.", "The gap in r²SCAN is typically 20 to 30% too narrow, by our tests."], "caution": "Some of these results are doubtful; see the notes after them.", "structure": {"cell": {"a": 6.292, "b": 10.405, "c": 8.268, "beta": 98.48}, "sites": [["Rb", "4e", 0.2137, 0.2026, 0.0214], ["Rb", "4e", 0.2675, 0.5844, 0.1642], ["C", "4e", 0.1889, 0.5561, 0.775], ["C", "4e", 0.333, 0.6089, 0.6572], ["O", "4e", 0.0395, 0.6282, 0.8061], ["O", "4e", 0.2328, 0.054, 0.3354], ["O", "4e", 0.2666, 0.6015, 0.5065], ["O", "4e", 0.493, 0.1588, 0.7766]], "relaxed_in": "r²SCAN", "starting_structure": "a calculated one from the Materials Project"}, "values": {"gap_slope_with_pressure_meV_per_GPa": -43.3, "gap_slope_with_log_volume_eV": 1.12, "least_direct_gap_slope_with_log_volume_eV": 0.74, "hydrostatic_bulk_modulus_GPa": 25.9}, "ground_state": {"method": "r²SCAN", "program": "dft", "energy_above_hull_meV_per_atom": 31, "band_gap_eV": 4.78, "magnetic_order": "none"}, "notes_on_the_results": {"notes": ["With 2% less and more volume (steps of 0.02 in ln V), and the shape and atoms relaxed, the pressure changes by +0.55 and −0.49 GPa, which is a bulk modulus of 25.9 GPa. Each 1% of volume changes a by 0.35%, b by 0.39% and c by 0.24%, and the angles too.", "The r²SCAN gap changes by −24 meV when squeezed and by +21 meV when stretched, so dE/d ln V is 1.12 eV and dE/dP is −43.3 meV per GPa.", "The least direct gap changes by −15 meV when squeezed and by +14 meV when stretched, so its dE/d ln V is 0.74 eV and its dE/dP is −28.4 meV per GPa.", "A slope of under 1 eV in the volume is within the method's error, so even its sign is unsure."]}, "run_times": {"this_property": ["r²SCAN relaxation in a fixed cell, 7 runs (32 atoms, 72 k-points): from 12 s (3 steps) to 44 s (6 steps) on 16 vCPUs (AMD EPYC), summing to 3.7 min.", "r²SCAN single point with band energies, 3 runs (32 atoms, 20 k-points): from 11 s (bands at 41 k-points) to 21 s (bands at 74 k-points) on 16 vCPUs (AMD EPYC), summing to 46 s.", "Together these used 71 vCPU-minutes."]}}